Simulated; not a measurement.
{"formula": "Ba3Sn2Sb4", "space_group": "C2/m", "property": "optical response and colour of a metal", "method": {"name": "r²SCAN+rVV10", "program": "dft", "known_error": "In our tests on 21 metals, its reflectance near 633 nm missed the measured one by 4 percentage points in the median, but by 19 to 28 in copper, TiN and AuAl₂, and in an earlier test by 38 in VN."}, "notes": ["The spectrum is that of independent particles, without local fields or spin–orbit coupling. The free electrons' damping isn't calculated, but taken as 0.1 eV. The transitions between bands are smeared by 0.1 eV, and their lifetimes, which would smooth peaks and dips, are left out.", "A reflectance is a flat surface's at normal incidence, and the colour is that of its mirror reflection in daylight. They and ε are means over polarisations. The film is free-standing and has that mean ε, and the sunlight is AM1.5G. The sphere is far smaller than the wavelength, and a value for a range is a mean over photon energy."], "caution": "The crystal's structure or ground state is in some doubt; see the notes after the results.", "values": {"unscreened_plasma_energy_of_free_electrons_eV": null, "polarisation_of_plasmon_and_onset": "none, as they are those of the mean ε", "lowest_plasmon_eV": null, "interband_onset_eV": null, "reflectance_percent": {"450 nm": 45, "550 nm": 45, "633 nm": 43, "650 nm": 42}, "permittivity_at_633_nm": {"ε1": 13, "ε2": 14}, "interband_ε2": {"0.5 eV": 9.8, "0.75 eV": 9.5, "1 eV": 14, "1.25 eV": 15, "1.5 eV": 12, "2 eV": 15, "3 eV": 14, "5 eV": 6.5}, "colour_CIELAB": {"L*": 73, "a*": -1, "b*": -1, "C*": 2}, "sunlight_absorbed_by_an_opaque_piece_percent": 57, "daylight_through_a_10_nm_film_percent": 27, "width_of_hyperbolic_range_eV": 0.0, "absorption_of_a_small_sphere_in_water_um2_per_um3": {"400 to 700 nm": 12, "700 to 1350 nm": 4.2}, "mean_interband_ε2_from_800_to_2500_nm": 12}, "structure": {"cell": {"a": 16.934, "b": 4.951, "c": 8.103, "beta": 103.8}, "sites": [["Ba", "2a", 0, 0, 0], ["Ba", "4i", 0.1329, 0, 0.5608], ["Sn", "4i", 0.3389, 0, 0.9934], ["Sb", "4i", 0.2239, 0, 0.2102], ["Sb", "4i", 0.4955, 0, 0.3175]], "relaxed_in": "r²SCAN+rVV10", "starting_structure": "a calculated one from the Alexandria database"}, "ground_state": {"method": "r²SCAN+rVV10", "program": "dft", "energy_above_hull_meV_per_atom": 41, "magnetic_order": "none"}, "notes_on_the_results": {"notes": ["In this method it is a semimetal, whose few free carriers depend on how the Fermi level is smeared. Their plasma energy comes out about 1.4 eV (1.8 at 41° from c, 1.4 along b and 0.8 at 27° from a), which is too rough to count as a value, and the plasmon gets none either.", "Up to 8 eV, the mean ε₂ of the transitions between bands has local peaks of 15 at 1.1 eV and 17 at 2.5 eV. It is already over 1 at 0.3 eV, the lowest energy that is looked at, so no onset is given.", "The absorption of a small sphere of it in water has no strong, clear peak between 0.5 and 5 eV, but rises to 80 μm² per μm³ by 5 eV. The sphere's plasmon needs ε₁ near −3.5 and a small ε₂.", "From 3.46 eV to 3.98 eV, ε₁ is negative for one polarisation and positive for another, and that is the widest of several such stretches. But to count as hyperbolic it has to be larger in size than ε₂ in both, and no such range is 0.05 eV wide. Within that stretch it comes nearest at 3.76 eV, where ε is −2.0 + 12i at 46° from c and 1.5 + 12i at 32° from a.", "The remaining notes are on the crystal's structure and ground state.", "Another structure of this formula, one built by analogy with a form of Ba₃Si₂As₄, in space group C2/c, lies 36 meV per atom below the crystal."]}, "run_times": {"this_property": ["r²SCAN+rVV10 single point with independent-particle optics (9 atoms, 225 k-points, 162 bands, k·p interpolation between the k-points): 70 s on 16 vCPUs (Intel Xeon)."]}}